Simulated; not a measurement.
{"formula": "Ba2TeSe2", "space_group": "I4/mmm", "property": "point defect", "of": {"defect": "Br on Se's site"}, "method": {"name": "r²SCAN+rVV10 supercell at one k-point, searched from several starting structures in PBEsol, corrected for its size, and set against HSE06's band edges", "program": "VASP 6.6.1, with our DFT code for the band edges and the permittivity, and pydefect 0.10.1 for the correction"}, "notes": ["Charges from +1 to −1 were calculated, in a supercell of 50 atoms whose images lie 11.0 Å apart. There, at one mean-value k-point, away from Γ, VASP relaxed eleven defect structures with PBEsol, and then, with r²SCAN+rVV10, the best at each charge that the defect held. A relaxation stops, often at its first step in the second functional, once it is predicted to gain under 4 meV more in the first or 8 meV in the second, and that gain is counted. One that runs out of steps may have up to 50 meV left. The size correction (after Kumagai and Oba) uses a static permittivity of 12 to 27 by axis.", "Only the nearest neighbours are listed, so longer bonds may be left out.", "The remaining notes are on the crystal's structure and ground state.", "The gap in r²SCAN+rVV10 is typically 20 to 30% too narrow, by our tests."], "caution": "Some of these results are doubtful; see the notes after them.", "structure": {"cell": {"a": 4.527, "c": 16.624}, "sites": [["Ba", "4e", 0, 0, 0.3676], ["Te", "2a", 0, 0, 0], ["Se", "4e", 0, 0, 0.1709]], "relaxed_in": "r²SCAN+rVV10", "starting_structure": "a calculated one from the Alexandria database"}, "values": {"host_band_gap_eV": 1.97, "stable_charges": [1, 0, -1], "transition_levels": [{"charges": "+1/0", "above_valence_band_eV": 0.95, "below_conduction_band_eV": 1.02, "kind": "electron localised at the defect"}, {"charges": "0/-1", "above_valence_band_eV": null, "below_conduction_band_eV": null}], "formation_energy_with_fermi_level_at_valence_band_top_eV": {"+1": -0.05, "0": 0.89, "-1": 2.46}, "formation_energy_with_fermi_level_in_mid_gap_eV": 0.89, "growth_for_these_energies": {"favours_the_defect": "most", "chemical_potentials_from_elements_at_0_K_eV": {"Br": -1.67, "Se": -0.45}, "in_equilibrium_with": ["the phases into which the crystal would decompose, in its place", "elemental Te", "solid BaSe from the Materials Project", "solid BaBr₂ from the Materials Project", "solid BaTe₃ from the Materials Project"]}, "unpaired_electrons": {"+1": 0, "0": 1, "-1": 0}, "capture_of_a_carrier": {"charge_before": 0, "captures": "hole", "zero_phonon_line_eV": 0.95, "relaxation_energy_eV": 0.85, "mean_phonon_energy_meV": 16, "huang_rhys_factor": 51.6, "classical_barrier_to_nonradiative_capture_eV": 0.0, "emission_peak_if_radiative_eV": null, "emission_width_at_300_K_eV": null}}, "ground_state": {"method": "r²SCAN+rVV10", "program": "our DFT code", "energy_above_hull_meV_per_atom": 30, "magnetic_order": "none"}, "notes_on_the_results": {"notes": ["Aligned by the mean electrostatic potential, HSE06's valence-band top lies 0.29 eV below r²SCAN+rVV10's, and its conduction-band bottom 0.19 eV above r²SCAN+rVV10's, whose gap is 1.49 eV with the supercell's settings. These values leave out spin–orbit coupling, which narrows the ground state's gap by 0.09 eV. Unless it is said below, a deep level stays put while those edges move, so its depth changes by that edge's shift.", "At the level (+1/0) the electron is localised in an antibonding orbital around one Te (one with 1 Br and 1 Se neighbours). Its energy is taken from the orbital that it fills, in the distorted cell with that orbital empty, since r²SCAN would spread it out, and moves with the conduction-band bottom from r²SCAN to HSE06. The level (0/−1) isn't settled, since if the localised electron comes out too deep, it comes out too near the conduction band. The crossing (+1/−1) doesn't depend on that, and lies 1.26 eV above the valence-band top.", "At a charge of +1, it has 1 Te at 3.15 Å and 5 Ba at 3.31 to 3.38 Å, where Se had 1 Te at 2.84 Å and 5 Ba at 3.27 Å. At a charge of −1, it has 5 Ba at 3.01 to 3.41 Å and 1 Te at 3.39 Å, where Se had 1 Te at 2.84 Å and 5 Ba at 3.27 Å, and lies 0.7 Å off the site. At a charge of 0 the defect has the localised electron. 42% of its orbital is on one Te, with 33% on one Se, 9% on one Br and 6% on one Ba, up to 6.1 Å away. The Te's bond to Se, of 2.62 Å, lengthens by 0.37 Å, and its bond to Br, of 3.15 Å, lengthens by 0.17 Å.", "These energies put the crystal 30 meV per atom above its competing phases of other formulas, so it is taken as level with them, which narrows the chemical potentials' range or fixes them.", "At a charge of 0 the defect can capture a hole from the valence-band top, which frees 0.95 eV. The atoms then move, by 5.0 amu^½ Å in mass-weighted distance, and give 0.85 eV to phonons, so the emission peaks at 0.10 eV. Of that relaxation, 0.16 eV is the correction for the cell's size, mostly for the ions' polarisation beyond it. The motion and its forces are only those within the cell. By the forces that set off that motion, the phonons' mean energy is 16 meV, and so the Huang–Rhys factor is 52. That makes the band 0.28 eV wide at half its height in the cold, and 0.50 eV at 300 K. The two states' parabolas cross 0.00 eV up, which is the classical barrier to capture without light. Any error in HSE06's gap passes into these energies. Stiff modes rule the phonons' mean energy, so the Huang–Rhys factor is a lower bound. By these energies so much of what the capture frees goes to phonons that it would hardly give light, so its peak and width are only for information. In our tests in GaN, this method's emission peaks were 0.15 to 0.9 eV too low.", "By this method an electron also traps itself in the perfect crystal, by 0.31 eV, so no more than the rest of its depth binds it to the defect.", "These numbers aren't settled, and are only for information. Counted from the valence-band top, the runs put the level (0/−1) at 1.57 eV.", "Br₂ is taken as no richer than at 1000 K and 1 bar, and all else is at 0 K. With the Fermi level less than 0.05 eV above the valence-band top its energy is below zero, so it would form until it had pushed the Fermi level back."], "on_the_method": {"known_error": "Twenty donors' levels were 0.15 eV from measured ones on average, but the seven deeper than 0.1 eV were 0.4 off and the worst 1.4; formation energies were 0.5 eV off for Schottky and Frenkel pairs, nearly all in halides, and a like calculation of neutral oxygen vacancies was 0.8 eV off."}}, "run_times": {"this_property": ["Our DFT code, r²SCAN single point, 2 runs (5 atoms): 6 s (75 k-points) and 6 s (243 k-points) on 4 vCPUs (AMD EPYC).", "Our DFT code, r²SCAN single point with band energies, 3 runs (5 atoms, 75 k-points): from 7 s (bands at 16 k-points) to 11 s (bands at 56 k-points) on 4 vCPUs (AMD EPYC), summing to 25 s.", "Our DFT code, HSE06 single point with band energies (5 atoms, 75 k-points, bands at 5 k-points): 60 s on 16 vCPUs (Intel Xeon).", "Our DFT code, r²SCAN single point with band energies (5 atoms, 147 k-points, bands at 4 k-points): 6 s on 4 vCPUs (Intel Xeon).", "Our DFT code, r²SCAN DFPT Γ-point phonons, permittivity and Born charges with their ground state (5 atoms, 100 k-points, 600-point k-mesh for the density and further k-points of its own for the field's response): 98 s on 4 vCPUs (Intel Xeon).", "pydefect, finite-size charge corrections, 29 runs: 2 to 6 s each on 4 vCPUs (AMD EPYC), summing to 99 s.", "Its runs, timed or not, include those on the perfect crystal, and any on an element, but not those behind its hull of competing phases."]}}